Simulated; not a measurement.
{"formula": "KH3Se2O8", "space_group": "P2_1/c", "property": "point defect", "of": {"defect": "S on O's site", "site": ["O", "4e", 0.3782, 0.2206, 0.8802]}, "method": {"name": "r²SCAN supercell at one k-point, searched from several starting structures in PBEsol, corrected for its size, and set against HSE06's band edges", "program": "VASP 6.6.1, with our DFT code for the band edges and the permittivity, and pydefect 0.10.1 for the correction"}, "notes": ["An electron that might trap itself beside it wasn't sought. Only the nearest neighbours are listed, so longer bonds may be left out.", "The remaining notes are on the crystal's structure and ground state.", "The gap in r²SCAN is typically 20 to 30% too narrow, by our tests."], "caution": "Some of these results are doubtful; see the notes after them.", "structure": {"cell": {"a": 7.87, "b": 11.998, "c": 8.688, "beta": 111.07}, "sites": [["K", "4e", 0.1343, 0.2473, 0.0471], ["H", "4e", 0.2288, 0.5744, 0.4996], ["H", "4e", 0.2602, 0.6254, 0.8465], ["H", "4e", 0.3504, 0.571, 0.2029], ["Se", "4e", 0.0564, 0.4996, 0.2549], ["Se", "4e", 0.4315, 0.7163, 0.0763], ["O", "4e", 0.0485, 0.62, 0.7645], ["O", "4e", 0.0697, 0.1095, 0.278], ["O", "4e", 0.192, 0.0041, 0.649], ["O", "4e", 0.1933, 0.4964, 0.4625], ["O", "4e", 0.2497, 0.7098, 0.5442], ["O", "4e", 0.3782, 0.2206, 0.8802], ["O", "4e", 0.3975, 0.6345, 0.9066], ["O", "4e", 0.46, 0.626, 0.2347]], "relaxed_in": "r²SCAN", "starting_structure": "a measured one from the Crystallography Open Database"}, "values": {"stable_charges": null, "transition_levels": null, "formation_energy_with_fermi_level_at_valence_band_top_eV": null, "formation_energy_with_fermi_level_in_mid_gap_eV": null}, "ground_state": {"method": "r²SCAN", "program": "our DFT code", "energy_above_hull_meV_per_atom": 2, "magnetic_order": "none"}, "notes_on_the_results": {"notes": ["Charges from +4 to −2 were calculated, in a supercell of 112 atoms whose images lie 9.4 Å apart. There, at one mean-value k-point, away from Γ, VASP relaxed 26 defect structures with PBEsol, and then, with r²SCAN, the best at each charge that the defect held. A relaxation stops, often at its first step in the second functional, once it is predicted to gain under 4 meV more in the first or 8 meV in the second, and that gain is counted. One that runs out of steps may have up to 50 meV left. The size correction (after Kumagai and Oba) uses a static permittivity of 4.6 to 5.8 by axis. Of three sites it is on the one that is lowest at a charge of 0, by 0.20 and 0.26 eV in PBEsol. Its other charges were started only there, and on another site its levels may differ. Of the eight sites that O has, only three were calculated.", "The band edges are HSE06's, by our DFT code, 5.8 eV apart. Aligned by the mean electrostatic potential, HSE06's valence-band top lies 0.84 eV below r²SCAN's, and its conduction-band bottom 0.51 eV above r²SCAN's, whose gap is 4.48 eV with the supercell's settings. Unless it is said below, a deep level stays put while those edges move, so its depth changes by that edge's shift.", "The defect's levels aren't settled, since at a charge of +4, +3 and +2 a run didn't finish or didn't settle.", "The study goes on without counting those runs of the defect, so none of the numbers below is settled. That leaves no calculated state at a charge of +4, though one there may be stable. It may lie far lower, so any formation energy below may be far too high, and any charge beyond those that were calculated is a guess. As the Fermi level rises through the gap, the defect's charge goes from +3 to +2, then 0, then −2. (+3/+2) lies 0.77 eV above the valence-band top and 5.06 eV below the conduction-band bottom. (+2/0) lies 1.85 eV above the valence-band top and 3.98 eV below the conduction-band bottom. It takes more than one electron at once, but there the charge +1 lies 0.04 eV higher, so near that a negative U isn't shown. (0/−2) lies 3.77 eV above the valence-band top and 2.06 eV below the conduction-band bottom. It takes more than one electron at once (negative U), and there the charge −1 lies 0.87 eV higher.", "At a charge of 0, it has 1 Se at 2.02 Å, where O had 1 Se at 1.60 Å, and lies 0.7 Å off the site. At a charge of +2, it has 1 O at 1.70 Å, where O had 1 Se at 1.60 Å (of which 1 Se is now 2.29 Å away), and lies 1.5 Å off the site, and 2 O atoms have moved 1.6 to 1.9 Å off their sites. At a charge of −2, it has 1 Se at 2.06 Å, where O had 1 Se at 1.60 Å, and lies 0.7 Å off the site, and one O atom has moved 1.6 Å off its site. At a charge of +3, with one unpaired electron and 88% of the atoms' spin on one S and one O, it has 1 O at 1.55 Å, where O had 1 Se at 1.60 Å (of which 1 Se is now 2.42 Å away), and lies 1.4 Å off the site, and 2 O atoms have moved 1.5 to 1.8 Å off their sites.", "Formation energy, not settled: 7.53 eV with the Fermi level in mid-gap (3.07 eV at the valence-band top and 3.41 eV at the conduction-band bottom), with chemical potentials, counted from the elements at 0 K, of −5.44 eV for S and 0.00 eV for O, in equilibrium with solid SeO₂ from the Materials Project, solid KHSeO₄ from the Materials Project and solid KHSO₄ from the Materials Project. By these energies the crystal can't form from H₂ and O₂ at 1000 K and 1 bar (−0.71 eV for H and −1.10 eV for O), so the growth that needs the least of those gases is taken, whether or not it is the best.", "At a charge of +2 the defect can capture an electron from the conduction-band bottom, which frees 3.94 eV. Its luminescence isn't settled, since its levels aren't, so these numbers are only for information. The atoms then move, by 12.0 amu^½ Å in mass-weighted distance, and give 2.70 eV to phonons, so the emission peaks at 1.23 eV. Of that relaxation, 0.24 eV is the correction for the cell's size, mostly for the ions' polarisation beyond it. The motion and its forces are only those within the cell. By the forces that set off that motion, the phonons' mean energy is 49 meV, and so the Huang–Rhys factor is 55. That makes the band 0.86 eV wide at half its height in the cold, and 1.00 eV at 300 K. The two states' parabolas cross 0.14 eV up, which is the classical barrier to capture without light. Any error in HSE06's gap passes into these energies. This capture is at the level (+2/+1), 1.89 eV above the valence-band top and 3.94 eV below the conduction-band bottom. That isn't among the levels above, since the state at a charge of +1 misses being stable by 0.04 eV where it comes nearest. In that state, with one unpaired electron and 70% of the atoms' spin on one S, it has 1 O at 1.63 Å, where O had 1 Se at 1.60 Å (of which 1 Se is now 3.12 Å away), and lies 2.1 Å off the site, and 2 O atoms have moved 1.5 to 2.0 Å off their sites.", "At a charge of +4, +3 and +2 at least one starting structure didn't settle, or rearranged the whole cell, and is left out."], "on_the_method": {"known_error": "This sort of defect wasn't checked systematically, but donors' levels deeper than 0.1 eV were 0.4 eV from measured ones on average, and anion vacancies' 0.6 eV; formation energies were 0.5 eV off for Schottky and Frenkel pairs, nearly all in halides, and a like calculation of neutral oxygen vacancies was 0.8 eV off."}}, "run_times": {"this_property": ["Our DFT code, r²SCAN single point (56 atoms, 12 k-points): 16 s on 16 vCPUs (Intel Xeon).", "Our DFT code, HSE06 single point with band energies (56 atoms, 8 k-points, bands at 1 k-point): 4.1 min on 32 vCPUs (Intel Xeon).", "Our DFT code, r²SCAN single point with band energies (56 atoms, 24 k-points, bands at 4 k-points): 23 s on 16 vCPUs (Intel Xeon).", "Our DFT code, r²SCAN DFPT Γ-point phonons, permittivity and Born charges with their ground state (56 atoms, 12 k-points, further k-points of its own for the field's response): 4.4 min on 16 vCPUs (Intel Xeon).", "pydefect, finite-size charge corrections, 24 runs: 2 to 4 s each on 4 vCPUs, summing to 66 s.", "Its runs, timed or not, include those on the perfect crystal, and any on an element, but not those behind its hull of competing phases."]}}